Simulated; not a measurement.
{"formula": "YCu2Zn2", "space_group": "P4/nmm", "property": "orbital make-up of the electronic states", "method": {"name": "r²SCAN, with Löwdin's projections of the states", "program": "our DFT code", "known_error": "In our tests on 61 crystals, our DFT code and VASP agreed within 0.05 eV on a centre and 1 point on a share nine times in ten, but another choice of orbitals often changes a share by 10 to 60% of itself, and typically moves a centre by 0.1 eV, or by 0.3 for an early metal's d and 0.7 for a metal's p."}, "notes": ["Our DFT code projects the states on free atoms' orbitals, made orthogonal by Löwdin's method, and our own script averages over energy, so counts and shares are approximate.", "A shell's centre is the mean energy of the middle 80% of its filled states, over all its element's atoms, and its marks are the means around their 10% and 90% points. Its count includes its share of the bonds, so a formally empty shell has one too.", "In our tests against measurement (in arXiv:1505.05245 and arXiv:2007.11150), r²SCAN put the d states of Zn and Cd 1.6 to 3.2 eV too high.", "Energies are from the Fermi level, and states are counted down to −12 eV, or −17 for Y 4d and Zn 3d. A shell may have gaps between its marks, so its centre is a mean and needn't be a level. Weight in a distant band can pull a mark far out, and the centre too.", "Densities of states are of both spins, and are converged to about 5%, except beside narrow peaks and in dips. Those at the Fermi level are averaged over about 0.1 eV, so beside a steep edge they take in its tail.", "The d shell of Y is wide enough to take in part of the neighbours' states, so its weight in the filled states and at the Fermi level can be too high."], "caution": "Some of these results are doubtful; see the notes after them.", "structure": {"origin_choice": 2, "cell": {"a": 3.933, "c": 10.746}, "sites": [["Y", "2c", 0.25, 0.25, 0.2524], ["Cu", "2a", 0.75, 0.25, 0], ["Cu", "2c", 0.25, 0.25, 0.6413], ["Zn", "2b", 0.75, 0.25, 0.5], ["Zn", "2c", 0.25, 0.25, 0.866]], "relaxed_in": "r²SCAN", "starting_structure": "a calculated one from the Alexandria database"}, "values": {"filled_shells": {"Y 4d": {"electrons_per_atom": 2.4, "centre_eV": -2.21, "lower_mark_eV": -5.9, "upper_mark_eV": -0.2}, "Cu 3d": {"electrons_per_atom": 9.8, "centre_eV": -3.2, "lower_mark_eV": -4.0, "upper_mark_eV": -2.5}, "Zn 3d": {"electrons_per_atom": 10.0, "centre_eV": -7.41, "lower_mark_eV": -7.7, "upper_mark_eV": -7.1}}, "states_at_the_fermi_level_per_eV_per_atom": 0.47, "mean_states_per_eV_per_atom_in_ranges_from_the_fermi_level": {"−1.5 to 0 eV": 0.45, "−0.3 to 0 eV": 0.48, "0 to 0.3 eV": 0.48, "0 to 1.5 eV": 0.5}, "shares_at_the_fermi_level_percent": {"Y 4d": 43, "Cu 3d": 8, "Zn 3d": 1, "the rest": 48}, "states_at_the_fermi_level_per_eV_per_atom_of_its_element": {"Y 4d": 1.01, "Cu 3d": 0.093, "Zn 3d": 0.01}}, "ground_state": {"method": "r²SCAN", "program": "our DFT code", "energy_above_hull_meV_per_atom": 67, "magnetic_order": "none"}, "notes_on_the_results": {"notes": ["Within 1.5 eV of the Fermi level the density of states, per eV and atom and averaged over about 0.1 eV, is highest (0.59) at +0.75 eV. It stays above half of that from −1.43 to +1.43 eV. Within 1.5 eV of the Fermi level it is lowest (0.25) at the upper end of that range.", "The rest of the states lies in shells that aren't named, such as most elements' outer s, or in no orbital, as between the atoms. At the Fermi level it is so large that the named shells are a poor description. Most metals' empty p shells aren't projected on, so their neighbours' counts and shares take in part of that weight."]}, "run_times": {"this_property": ["Our DFT code, r²SCAN single point with density of states (10 atoms, 324 k-points, 1,734-point k-mesh for the density of states): 33 s on 16 vCPUs (Intel Xeon)."]}}